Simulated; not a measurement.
{"formula": "ZrPdAl", "space_group": "Cmcm", "property": "Bader charges", "method": {"name": "r²SCAN, with Bader's analysis of the density", "program": "our DFT code", "known_error": "In our tests on over 100 crystals, our DFT code's and VASP's mean charges of an element differed by 0.01 e in the median, and by about 0.3 e at most, in perchlorates, where our DFT code's match a calculation with all the electrons."}, "notes": ["A Bader charge is not an oxidation state: in a salt it's usually smaller, and in an alloy it also counts how the atoms share the space.", "Our own script averages the atoms' charges, and gives any maximum of the density on a bond between two like atoms of a non-metal or metalloid to those atoms.", "Electrons between the atoms, as in an electride, count as an atom's unless the density has a maximum there."], "caution": "The crystal's structure or ground state is in some doubt; see the notes after the results.", "values": {"mean_charges_e": {"Zr": 1.56, "Pd": -2.38, "Al": 0.82}, "mean_basin_volumes_Å3": {"Zr": 15.1, "Pd": 25.6, "Al": 12.3}}, "structure": {"cell": {"a": 4.17, "b": 9.524, "c": 5.34}, "sites": [["Zr", "4c", 0, 0.2965, 0.25], ["Pd", "4c", 0, 0.5946, 0.25], ["Al", "4a", 0, 0, 0]], "relaxed_in": "r²SCAN", "starting_structure": "a calculated one from the Alexandria database"}, "ground_state": {"method": "r²SCAN", "program": "our DFT code", "energy_above_hull_meV_per_atom": 51, "magnetic_order": "none"}, "notes_on_the_results": {"notes": ["The remaining notes are on the crystal's structure and ground state.", "The crystal lies 51 meV per atom above another structure of this formula, one built by analogy with a form of ZrPtAl, in space group P-62c."]}, "run_times": {"this_property": ["Our DFT code, r²SCAN single point with Bader charges (6 atoms, 960 k-points): 48 s on 4 vCPUs (Intel Xeon)."]}}